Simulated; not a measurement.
{"formula": "Th(SO4)(TeO3)", "space_group": "P2_1/c", "property": "electronic permittivity and Born charges", "method": {"name": "HSE06 perturbation theory, with the ions held, on the structure from r²SCAN+rVV10", "program": "dft", "known_error": "In our tests of HSE06 on 19 crystals without moments, the electronic permittivity was typically 2% from the measured one, and at worst 35% too low."}, "notes": ["The indices and the reflectance, at normal incidence, hold well below the gap and above the vibrations, and the polarisability is by Clausius and Mossotti's relation. A single permittivity is a mean over directions, and the single index and the reflectance follow from the mean electronic permittivity. The principal indices are listed lowest first, and the birefringence is their spread.", "Tensors have x along a and y in the plane of a and b, and a Born tensor is that of the atom at its site's listed position, with a row for each direction of the field. An element's sites are numbered in the structure's order.", "The structure's stability wasn't tested in HSE06.", "The values leave out spin–orbit coupling.", "The remaining notes are on the crystal's structure and ground state.", "The gap in r²SCAN+rVV10 is typically 20 to 30% too narrow, by our tests."], "structure": {"cell": {"a": 7.453, "b": 13.799, "c": 5.649, "beta": 109.7}, "sites": [["Th", "4e", 0.0887, 0.1329, 0.4186], ["Te", "4e", 0.2424, 0.6266, 0.7728], ["S", "4e", 0.391, 0.1373, 0.1073], ["O", "4e", 0.0695, 0.7197, 0.8234], ["O", "4e", 0.0882, 0.585, 0.4598], ["O", "4e", 0.1386, 0.5412, 0.956], ["O", "4e", 0.2611, 0.218, 0.1331], ["O", "4e", 0.3217, 0.0977, 0.8508], ["O", "4e", 0.3705, 0.0646, 0.2922], ["O", "4e", 0.4144, 0.6728, 0.3246]], "relaxed_in": "r²SCAN+rVV10", "starting_structure": "a measured one from the Crystallography Open Database"}, "values": {"electronic_permittivity": 3.46, "refractive_index": 1.86, "principal_refractive_indices": [1.798, 1.855, 1.923], "birefringence": 0.125, "reflectance_below_the_gap": 0.09, "electronic_polarisability_Å3_per_formula_unit": 14.7, "electronic_permittivity_tensor": [[3.27, 0, -0.13], [0, 3.44, 0], [-0.13, 0, 3.66]], "born_charges_e": [{"site": "Th", "mean": 5.74, "tensor": [[4.91, -0.05, -0.3], [0.11, 5.77, -0.15], [-0.39, 0.44, 6.54]]}, {"site": "Te", "mean": 3.74, "tensor": [[3.23, -0.03, -0.22], [-0.25, 3.83, -0.21], [-0.21, 0.36, 4.17]]}, {"site": "S", "mean": 4.0, "tensor": [[4.49, 0.11, -0.25], [0.08, 3.41, -0.17], [0.18, 0.26, 4.1]]}, {"site": "O1", "mean": -2.05, "tensor": [[-2.05, 0.28, 0.33], [0.93, -2.45, 0.4], [0.7, 0.23, -1.65]]}, {"site": "O2", "mean": -2.08, "tensor": [[-1.03, 0.06, -0.19], [-0.03, -1.12, 0.07], [-1.18, 0.07, -4.08]]}, {"site": "O3", "mean": -2.19, "tensor": [[-2.02, -0.16, 0.48], [-0.41, -3.02, 0.2], [1.14, 0.23, -1.54]]}, {"site": "O4", "mean": -1.9, "tensor": [[-2.08, 0.77, 0.26], [0.8, -2.27, 0.32], [0.15, 0.3, -1.34]]}, {"site": "O5", "mean": -1.76, "tensor": [[-1.19, 0.02, -0.16], [-0.03, -1.02, -0.29], [-0.38, -0.35, -3.07]]}, {"site": "O6", "mean": -1.82, "tensor": [[-1.87, -0.37, 0.39], [-0.41, -1.94, 0.56], [0.39, 0.46, -1.66]]}, {"site": "O7", "mean": -1.68, "tensor": [[-2.4, 0.62, -0.36], [0.43, -1.2, 0.05], [-0.4, 0.16, -1.46]]}]}, "ground_state": {"method": "r²SCAN+rVV10", "program": "dft", "energy_above_hull_meV_per_atom": 0, "magnetic_order": "none"}, "notes_on_the_results": {"notes": ["Light that passes straight through the layers has indices of 1.855 and 1.923, which differ by 0.068."]}, "run_times": {"this_property": ["HSE06 single point (40 atoms, 6 k-points): 31 s on 16 vCPUs (Intel Xeon).", "HSE06 DFPT permittivity and Born charges with their ground state (40 atoms, 6 k-points, further k-points of its own for the field's response): 4.5 min on 16 vCPUs (Intel Xeon).", "Together these used 80 vCPU-minutes."]}}